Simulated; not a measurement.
{"series": "Ions by the loss of F from InF₃₋ₙBrₙ, in the gas", "what_changes": "the number of F ligands that Br replaces, n", "about": "These values are gathered from the members' own records, and the series may have further members that aren't given here. A pair of members is compared in the methods that have both. The methods disagree on it if two put it in opposite orders, each by more than any stated margin, and it's otherwise too close to tell if one is within that margin. Signs are counted likewise. A percentage is null where the mean size is within the margin. Agreement between methods doesn't show that they're right.", "quantities": [{"quantity": "the threshold at 0 K of dissociative attachment, with the electron on what is lost, in eV", "methods_and_checks": ["A threshold is the least energy that an electron has to bring for the parts at rest, with no barrier or resonance calculated, and a negative one means that the step gives out energy. Single points in PySCF, in a triple-zeta basis with diffuse functions (quadruple zeta for CCSD(T)), on ωB97X-D3(BJ) structures, with a shared spin–orbit shift and, unless the value is vertical, zero-point energy. A member may never have been made. Each ion has the lowest form that any start reached. Other isomers weren't searched for, and may lie lower. Thresholds of attachment aren't checked against measurements."], "members": [{"member": "e⁻ + InF3 → InF2 + F⁻", "ωB97M-V": 1.02, "PBE0-D3(BJ)": 0.96, "r²SCAN-D4": 0.99, "B2GP-PLYP-D3(BJ)": 0.95, "CCSD(T)": 1.09}, {"member": "e⁻ + InF2Br → InFBr + F⁻", "ωB97M-V": 1.09, "PBE0-D3(BJ)": 1.02, "r²SCAN-D4": 1.06, "B2GP-PLYP-D3(BJ)": 1.0, "CCSD(T)": 1.14}, {"member": "e⁻ + InFBr2 → InBr2 + F⁻", "ωB97M-V": 1.14, "PBE0-D3(BJ)": 1.06, "r²SCAN-D4": 1.11, "B2GP-PLYP-D3(BJ)": 1.03, "CCSD(T)": 1.18}], "agreement": {"margin": 0.05, "all methods": {"on_each_member's_sign": {"agree": 3, "disagree": 0}, "on_each_pair's_order": {"agree": 1, "disagree": 0, "too_close_to_tell": 2}}, "PBE0-D3(BJ) against ωB97M-V": {"on_each_member's_sign": {"agree": 3, "disagree": 0}, "on_each_pair's_order": {"agree": 2, "disagree": 0, "too_close_to_tell": 1}, "mean_difference": -0.07, "mean_absolute_difference_as_percent_of_the_mean_size": 6.5, "mean_absolute_difference_in_changes_between_members_as_percent_of_their_mean_size": 16.7}, "r²SCAN-D4 against ωB97M-V": {"on_each_member's_sign": {"agree": 3, "disagree": 0}, "on_each_pair's_order": {"agree": 2, "disagree": 0, "too_close_to_tell": 1}, "mean_difference": -0.03, "mean_absolute_difference_as_percent_of_the_mean_size": 2.8, "mean_absolute_difference_in_changes_between_members_as_percent_of_their_mean_size": 0.0}, "B2GP-PLYP-D3(BJ) against ωB97M-V": {"on_each_member's_sign": {"agree": 3, "disagree": 0}, "on_each_pair's_order": {"agree": 1, "disagree": 0, "too_close_to_tell": 2}, "mean_difference": -0.09, "mean_absolute_difference_as_percent_of_the_mean_size": 8.3, "mean_absolute_difference_in_changes_between_members_as_percent_of_their_mean_size": 33.3}, "CCSD(T) against ωB97M-V": {"on_each_member's_sign": {"agree": 3, "disagree": 0}, "on_each_pair's_order": {"agree": 1, "disagree": 0, "too_close_to_tell": 2}, "mean_difference": 0.0533, "mean_absolute_difference_as_percent_of_the_mean_size": 4.9, "mean_absolute_difference_in_changes_between_members_as_percent_of_their_mean_size": 25.0}}}, {"quantity": "the threshold at 0 K of dissociative ionisation, in eV", "methods_and_checks": ["A threshold is the least energy that an electron has to bring for the parts at rest, with no barrier or resonance calculated, and a negative one means that the step gives out energy. Single points in PySCF, in a triple-zeta basis with diffuse functions (quadruple zeta for CCSD(T)), on ωB97X-D3(BJ) structures, with a shared spin–orbit shift and, unless the value is vertical, zero-point energy. A member may never have been made. Each ion has the lowest form that any start reached. Other isomers weren't searched for, and may lie lower. The check that follows covers only the members that are marked as within it. On 16 measured thresholds of dissociative ionisation (of halomethanes, three hydrides and three carbonyls), ωB97M-V is off by a mean of 0.25 eV (2.1%), which passes the limit of 3% that was set beforehand, as do its trends."], "members": [{"member": "e⁻ + InF3 → InF2⁺ + F + 2 e⁻", "ωB97M-V": 13.34, "PBE0-D3(BJ)": 13.22, "r²SCAN-D4": 13.37, "B2GP-PLYP-D3(BJ)": 13.35, "CCSD(T)": 13.44}, {"member": "e⁻ + InF2Br → InFBr⁺ + F + 2 e⁻", "ωB97M-V": 12.73, "PBE0-D3(BJ)": 12.59, "r²SCAN-D4": 12.78, "B2GP-PLYP-D3(BJ)": 12.69, "CCSD(T)": 12.81}, {"member": "e⁻ + InFBr2 → InBr2⁺ + F + 2 e⁻", "ωB97M-V": 12.27, "PBE0-D3(BJ)": 12.11, "r²SCAN-D4": 12.33, "B2GP-PLYP-D3(BJ)": 12.19, "CCSD(T)": 12.33}], "agreement": {"margin": 0.05, "all methods": {"on_each_member's_sign": {"agree": 3, "disagree": 0}, "on_each_pair's_order": {"agree": 3, "disagree": 0}}, "PBE0-D3(BJ) against ωB97M-V": {"on_each_member's_sign": {"agree": 3, "disagree": 0}, "on_each_pair's_order": {"agree": 3, "disagree": 0}, "mean_difference": -0.14, "mean_absolute_difference_as_percent_of_the_mean_size": 1.1, "mean_absolute_difference_in_changes_between_members_as_percent_of_their_mean_size": 3.7}, "r²SCAN-D4 against ωB97M-V": {"on_each_member's_sign": {"agree": 3, "disagree": 0}, "on_each_pair's_order": {"agree": 3, "disagree": 0}, "mean_difference": 0.0467, "mean_absolute_difference_as_percent_of_the_mean_size": 0.4, "mean_absolute_difference_in_changes_between_members_as_percent_of_their_mean_size": 2.8}, "B2GP-PLYP-D3(BJ) against ωB97M-V": {"on_each_member's_sign": {"agree": 3, "disagree": 0}, "on_each_pair's_order": {"agree": 3, "disagree": 0}, "mean_difference": -0.0367, "mean_absolute_difference_as_percent_of_the_mean_size": 0.3, "mean_absolute_difference_in_changes_between_members_as_percent_of_their_mean_size": 8.4}, "CCSD(T) against ωB97M-V": {"on_each_member's_sign": {"agree": 3, "disagree": 0}, "on_each_pair's_order": {"agree": 3, "disagree": 0}, "mean_difference": 0.08, "mean_absolute_difference_as_percent_of_the_mean_size": 0.6, "mean_absolute_difference_in_changes_between_members_as_percent_of_their_mean_size": 3.7}}}, {"quantity": "the threshold at 0 K of dissociative attachment, with the electron on what remains, in eV", "methods_and_checks": ["A threshold is the least energy that an electron has to bring for the parts at rest, with no barrier or resonance calculated, and a negative one means that the step gives out energy. Single points in PySCF, in a triple-zeta basis with diffuse functions (quadruple zeta for CCSD(T)), on ωB97X-D3(BJ) structures, with a shared spin–orbit shift and, unless the value is vertical, zero-point energy. A member may never have been made. Each ion has the lowest form that any start reached. Other isomers weren't searched for, and may lie lower. Thresholds of attachment aren't checked against measurements."], "members": [{"member": "e⁻ + InF3 → InF2⁻ + F", "ωB97M-V": 1.19, "PBE0-D3(BJ)": 1.11, "r²SCAN-D4": 1.24, "B2GP-PLYP-D3(BJ)": 1.09, "CCSD(T)": 1.21}, {"member": "e⁻ + InF2Br → InFBr⁻ + F", "ωB97M-V": 1.18, "PBE0-D3(BJ)": 1.09, "r²SCAN-D4": 1.22, "B2GP-PLYP-D3(BJ)": 1.07, "CCSD(T)": 1.18}, {"member": "e⁻ + InFBr2 → InBr2⁻ + F", "ωB97M-V": 1.17, "PBE0-D3(BJ)": 1.07, "r²SCAN-D4": 1.21, "B2GP-PLYP-D3(BJ)": 1.06, "CCSD(T)": 1.15}], "agreement": {"margin": 0.05, "all methods": {"on_each_member's_sign": {"agree": 3, "disagree": 0}, "on_each_pair's_order": {"agree": 0, "disagree": 0, "too_close_to_tell": 3}}, "PBE0-D3(BJ) against ωB97M-V": {"on_each_member's_sign": {"agree": 3, "disagree": 0}, "on_each_pair's_order": {"agree": 0, "disagree": 0, "too_close_to_tell": 3}, "mean_difference": -0.09, "mean_absolute_difference_as_percent_of_the_mean_size": 7.6, "mean_absolute_difference_in_changes_between_members_as_percent_of_their_mean_size": null}, "r²SCAN-D4 against ωB97M-V": {"on_each_member's_sign": {"agree": 3, "disagree": 0}, "on_each_pair's_order": {"agree": 0, "disagree": 0, "too_close_to_tell": 3}, "mean_difference": 0.0433, "mean_absolute_difference_as_percent_of_the_mean_size": 3.7, "mean_absolute_difference_in_changes_between_members_as_percent_of_their_mean_size": null}, "B2GP-PLYP-D3(BJ) against ωB97M-V": {"on_each_member's_sign": {"agree": 3, "disagree": 0}, "on_each_pair's_order": {"agree": 0, "disagree": 0, "too_close_to_tell": 3}, "mean_difference": -0.107, "mean_absolute_difference_as_percent_of_the_mean_size": 9.0, "mean_absolute_difference_in_changes_between_members_as_percent_of_their_mean_size": null}, "CCSD(T) against ωB97M-V": {"on_each_member's_sign": {"agree": 3, "disagree": 0}, "on_each_pair's_order": {"agree": 0, "disagree": 0, "too_close_to_tell": 3}, "mean_difference": 0.0, "mean_absolute_difference_as_percent_of_the_mean_size": 1.1, "mean_absolute_difference_in_changes_between_members_as_percent_of_their_mean_size": null}}}]}